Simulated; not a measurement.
{"formula": "Zr2MnGa", "space_group": "P4/mmm", "property": "magnetic ordering temperature, exchange couplings and magnons", "method": {"name": "r²SCAN linear response, with a classical Monte Carlo", "program": "The DFT code and UppASD 6.0.2"}, "notes": ["These values belong to the calculated collinear order, which may well not be the real one, and another order would have others.", "The spins are turned slightly, with all the electrons free to relax, and the energy is mapped on E = −Σ J e·e over pairs of unit vectors, so a positive J favours parallel spins.", "The Curie–Weiss temperature is much rougher than an ordering temperature, and can have the wrong sign where couplings compete.", "A coupling's neighbours are the number of such pairs that an atom of its first site has, on average.", "The remaining notes are on the crystal's structure and ground state.", "r²SCAN can give a metal moments that are too large, or that the real one lacks, and can choose the wrong order."], "caution": "Some of these results are doubtful; see the notes after them.", "structure": {"cell": {"a": 3.11, "c": 7.83}, "sites": [["Zr", "2g", 0, 0, 0.2522], ["Mn", "1c", 0.5, 0.5, 0], ["Ga", "1d", 0.5, 0.5, 0.5]], "relaxed_in": "r²SCAN", "starting_structure": "a calculated one from the Alexandria database"}, "values": {"neel_temperature_K": 913, "mean_field_temperature_K": 1130, "curie_weiss_temperature_K": 867, "model_keeps_the_order": true, "magnon_bandwidth_meV": 273, "fastest_magnon_speed_km_per_s": 35, "mean_spins_with_what_they_induce_μB": {"Mn": 2.72}, "chief_couplings": [{"pair": "Mn–Mn", "distance_Å": 3.11, "neighbours": 4, "spins": "parallel", "J_meV": 36.5}, {"pair": "Mn–Mn", "distance_Å": 4.4, "neighbours": 4, "spins": "parallel", "J_meV": 9.5}, {"pair": "Mn–Mn", "distance_Å": 6.22, "neighbours": 4, "spins": "parallel", "J_meV": 13.3}, {"pair": "Mn–Mn", "distance_Å": 6.95, "neighbours": 8, "spins": "parallel", "J_meV": 2.2}, {"pair": "Mn–Mn", "distance_Å": 7.83, "neighbours": 2, "spins": "opposed", "J_meV": -4.4}, {"pair": "Mn–Mn", "distance_Å": 8.42, "neighbours": 8, "spins": "opposed", "J_meV": -1.7}, {"pair": "Mn–Mn", "distance_Å": 8.8, "neighbours": 4, "spins": "parallel", "J_meV": 1.8}]}, "ground_state": {"method": "r²SCAN", "program": "dft", "energy_above_hull_meV_per_atom": 142, "magnetic_order": "antiferromagnetic"}, "notes_on_the_results": {"notes": ["In this calculation it is a metal. The moment on Zr (0.49 μB) counts as induced, and not as a spin. Induced moments are by Hirshfeld's partitioning.", "All of one atom's couplings add up to: Mn +291 meV. In such a sum each counts as positive where it favours this order. The model fades them out between 12 and 24 Å, and each sum is of the faded ones, though the chief couplings are given whole. In the model, parallel spins lie 34 meV per spin above this order, with the structure held.", "In the model this order is stable against every small turn, so no spiral, canting or other order lies lower.", "The magnons are from linear spin-wave theory without anisotropy. The higher magnons would be broadened by the electrons' spin flips.", "The response is on a k-mesh of 648 points, with a smearing of 0.1 eV.", "A metal's distant couplings converge slowly. In our test on 142 metals of up to 16 atoms, by the force theorem, a k-mesh 1.5 times as fine, with the couplings faded out by 36 Å, changed the mean-field temperature by a median 1%. It changed those stiffnesses and magnon speeds that we would give as values by a median 3%, and one in ten by over 14%, and it reversed the order's stability against small turns in 9 of the metals.", "The remaining notes are on the crystal's structure and ground state.", "The crystal's relaxation moved far from the starting structure."]}, "run_times": {"this_property": ["r²SCAN single point (8 atoms, 98 k-points, spin-polarised, light settings): 8 s on 4 vCPUs (Intel Xeon).", "r²SCAN single point with exchange couplings (8 atoms, 648 k-points, spin-polarised): 4.4 min on 8 vCPUs (Intel Xeon).", "UppASD, classical Heisenberg Monte Carlo temperature scan with the model's ground state and spin waves (2 spins and 774 couplings per cell, supercells of some thousands of spins): 5.7 min on 2 vCPUs (AMD EPYC).", "Together these used 47 vCPU-minutes."]}}